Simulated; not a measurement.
{"fragment": "CHCCHCHCC", "formula": "C6H3", "face": "Ru(10-11)", "about": "Part of a network of reactions for the thermal atomic layer deposition of Ru on itself. The slab was cut from the crystal at rev-vdW-DF2's lattice (a = 2.711, c = 4.276 Å), and is 6.5 Å thick, with its lowest 50% of atoms held. In rev-vdW-DF2 its surface energy is 10% above that of the lowest face that was tried, (0001). In rev-vdW-DF2's tests of this slab with Cl, CO and an adatom, a finer k-mesh than the energies' moved an energy of adsorption by up to 0.02 eV (1.0%), a wider cell (where the site was the same) by 0.008 eV (0.4%), and more held layers by 0.09 eV (4.8%), where the percentages are of those energies' mean size.", "method": "Plane-wave PAW DFT. rev-vdW-DF2 made the structures and vibrations, from starts that learned potentials proposed, and r²SCAN+rVV10, optB88-vdW and RPBE are single points on those structures. optB88-vdW is close kin to rev-vdW-DF2, so their agreement shows little, and RPBE has no dispersion, so it binds large fragments too weakly. A star marks what is adsorbed. Each fragment is alone in its cell on a clean face, where a film that grows is crowded and rough. Energies are electronic, with no zero-point energy unless they say so. The slab is Ru56, with its lowest 28 atoms held, in a cell of 0.93 nm² by 22.5 Å, with a dipole correction. Its k-mesh is 2×2 shifted for structures and 3×3 for energies, which are extrapolated from a Gaussian smearing of 0.2 eV. Each energy had a search for lower electronic states. rev-vdW-DF2's also tested for a magnet, and the other methods have spin only where it found one. Free molecules and solids were relaxed in rev-vdW-DF2 too, in cells and meshes of their own, and each method has one cutoff for them and the slab. Atoms count as bonded within 1.22 times the sum of their covalent radii plus 0.1 Å, and hollows of different stacking aren't told apart. Wavenumbers are with the slab held still, so by the reduced mass the stretch of a bond to one of its atoms is too low, by up to about half where that atom is much the lighter.", "search": "The learned potential PET-MAD relaxed 112 starts, which were made by docking it at random sites. It then tried 96 changes to the lowest. Another learned potential relaxed 144 more starts. DFT relaxed 5 of the proposed structures.", "known_errors": ["Against 9 binding energies of H, O and small molecules on Ru, Rh and Ir, derived from measurements, the mean absolute error was 0.33 eV (29% of the mean size) in rev-vdW-DF2, 0.49 (43%) in r²SCAN+rVV10, 0.33 (29%) in optB88-vdW and 0.29 (25%) in RPBE. In rev-vdW-DF2, all of them were too strong. RPBE's error is mostly that of NH₃ and two alkanes, which it binds too weakly or not at all. In rev-vdW-DF2, 7 differences between them of over 0.2 eV (0.61 on average) were 25% off, and 100% had the right sign. So rev-vdW-DF2 missed our pass mark (0.2 eV and 25%, with differences under 50% off and 85% right in sign). Trends between faces are barely tested. No measured case had a halogen, a precursor or a large ligand, or was on Mo or a compound.", "A random 75 early fragments were searched again, about three times as hard and from another seed. In rev-vdW-DF2 that found a state over 0.1 eV lower (3% of a mean formation energy) in 6 of them, by at most 0.8 eV. The larger ones among them had had about 50 to 65 starts on PET-MAD, where later ones have 112."], "first_starts_that_became_something_else_on_PET-MAD": {"CCCHCHCC* + H*": 3, "cyclo[C(CH)CCCHCH]*": 2, "cyclo[C(C)CHCCHCH]*": 1, "cyclo[CCCH(CCH)CH]*": 1}, "formation_energy_eV": {"reaction": "6 CH4(g) → CHCCHCHCC* + 10.5 H2(g)", "rev-vdW-DF2": 4.94, "r²SCAN+rVV10": 5.59, "optB88-vdW": 5.18, "RPBE": 7.14, "range": "2.20 eV, 39% of their mean size (0.65 eV without RPBE)", "signs": "agree"}, "in_rev-vdW-DF2": {"bonded": "C to 4 Ru; C to 2 Ru (×3); C to 1 Ru (×2)", "bonds_to_the_slab_Å": {"C1–Ru(s)": [2.09, 2.12, 2.25, 2.27], "C2–Ru(s)": [2.03, 2.15], "C3–Ru(s)": [2.32], "C5–Ru(s)": [2.3], "C7–Ru(s)": [2.02, 2.12], "C8–Ru(s)": [2.12, 2.17]}, "own_bonds_Å": {"C1–C2": 1.4, "C2–C3": 1.42, "C3–H4": 1.1, "C3–C5": 1.46, "C5–H6": 1.1, "C5–C7": 1.43, "C7–C8": 1.45, "C8–H9": 1.11}, "bader_charge_e": -1.36, "bader_charges_e": {"C1": -0.5, "C2": -0.28, "C3": -0.05, "H4": 0.06, "C5": -0.07, "H6": 0.05, "C7": -0.28, "C8": -0.34, "H9": 0.05}, "work_function_eV": {"clean": 5.2, "with_it": 4.66}, "d_band_centre_of_the_bonded_atoms_when_clean_eV": -1.38, "largest_move_of_a_slab_atom_Å": 0.11, "wavenumbers_cm-1": "162 221 263 311 340 364 384 407 455 479 524 550 615 688 779 855 875 1002 1046 1123 1233 1292 1378 1414 2880 3004 3025", "poses_and_their_eV_above_it_on_the_structures_mesh": [["C to 4 Ru; C to 2 Ru (×3); C to 1 Ru (×2)", 0.0], ["C to 4 Ru; C to 2 Ru (×3); C to 1 Ru (×2)", 0.14], ["C to 4 Ru; C to 2 Ru (×3); C to 1 Ru (×2)", 0.17], ["C to 4 Ru; C to 2 Ru (×3)", 0.38]], "structure_Å": "C1 0.00 0.00 0.94; C2 0.16 -1.29 1.46; C3 -0.70 -2.18 2.15; H4 -1.37 -1.74 2.90; C5 -0.68 -3.64 2.16; H6 -1.31 -4.09 2.93; C7 0.13 -4.53 1.38; C8 0.04 -5.97 1.34; H9 -0.01 -6.52 2.30; Ru(s) 1.23 1.25 -0.22; Ru(s) 1.26 -1.48 -0.24; Ru(s) -1.43 1.30 0.06; Ru(s) -1.47 -1.47 0.08; Ru(s) -1.50 -4.19 0.08; Ru(s) 1.27 -4.17 -0.25; Ru(s) 1.22 -6.87 -0.18; Ru(s) -1.41 -6.94 0.06"}, "run_times": ["a search for a fragment's poses with the learned potential PET-MAD (65 atoms): 434 s on 16 vCPUs (AMD EPYC).", "relaxations with a learned potential, and not DFT (65 atoms): 21 s on one shared H100.", "rev-vdW-DF2 relaxation of a slab, 6 runs (56 to 65 atoms): 27 to 223 s each on 16 vCPUs (AMD EPYC, Intel Xeon).", "rev-vdW-DF2 single point on a slab, with a search for lower electronic states, 3 runs (56 to 65 atoms): 19 to 218 s each on 16 vCPUs (AMD EPYC).", "r²SCAN+rVV10 single point on a slab, with a search for lower electronic states, 2 runs (56 to 65 atoms): 134 to 137 s each on 16 vCPUs (AMD EPYC, Intel Xeon).", "optB88-vdW single point on a slab, with a search for lower electronic states, 2 runs (56 to 65 atoms): 45 to 109 s each on 16 vCPUs (AMD EPYC, Intel Xeon).", "RPBE single point on a slab, with a search for lower electronic states, 2 runs (56 to 65 atoms): 28 to 65 s each on 16 vCPUs (AMD EPYC, Intel Xeon).", "rev-vdW-DF2 force constants of an adsorbate by finite differences in the DFT code, 2 runs (65 atoms): 264 to 349 s each on 16 vCPUs (AMD EPYC, Intel Xeon)."]}